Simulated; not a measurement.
{"formula": "Ba5V5O14", "space_group": "C2/m", "property": "a calculation that gave no result", "of": {"calculation": "a core-hole calculation", "settings": {"element": "Ba", "functional": "hse06"}}, "method": {"name": "a core-hole calculation in HSE06, for the crystal as relaxed in r²SCAN+U (U = 1 eV on V)", "program": "dft"}, "notes": ["The remaining notes are on the crystal's structure and ground state.", "In our tests on oxides, the gap in r²SCAN with a U missed measured ones by 0.5 eV on average, and was about as often too wide as too narrow.", "r²SCAN+U can choose the wrong magnetic order, or give one to a crystal that really has none.", "With a U, an order of the d orbitals can distort a crystal far more than it really does."], "caution": "The crystal's structure or ground state is in some doubt; see the notes after the results.", "structure": {"cell": {"a": 10.06, "b": 5.773, "c": 12.056, "beta": 90.17}, "sites": [["Ba", "2a", 0, 0, 0], ["Ba", "4i", 0.3331, 0, 0.5701], ["Ba", "4i", 0.3337, 0, 0.2395], ["V", "2c", 0, 0, 0.5], ["V", "4i", 0.0019, 0, 0.2873], ["V", "4i", 0.3324, 0, 0.8689], ["O", "4i", 0.1545, 0, 0.3963], ["O", "4i", 0.1696, 0, 0.816], ["O", "4i", 0.3332, 0, 0.0091], ["O", "8j", 0.0761, 0.2268, 0.6016], ["O", "8j", 0.0861, 0.2554, 0.1839]], "relaxed_in": "r²SCAN+U (U = 1 eV on V)", "starting_structure": "a calculated one from the Materials Project"}, "ground_state": {"method": "r²SCAN+U", "program": "dft", "energy_above_hull_meV_per_atom": 3, "magnetic_order": "ferromagnetic", "kind_of_order_is_decided_in_this_method": false}, "notes_on_the_results": {"notes": ["The electrons did not reach self-consistency.", "The remaining notes are on the crystal's structure and ground state.", "The crystal's structure is within 0.1 Å of space group P-3m1.", "The crystal's relaxation began in space group P-3m1 with 24 atoms in the primitive cell, and didn't keep that symmetry.", "The lowest calculated mixture of competing phases rests on the fitted energy of V, with which that metal's compounds are usually off by 0.1 eV for each of its atoms, and seldom by over 0.3. Alloys and other metal-rich compounds of V are left out in r²SCAN+U, and one of them might lower the mixture.", "The magnetic order is undecided, since the lowest states are too close to rank with confidence."]}, "run_times": {"this_calculation": ["HSE06 single point (24 atoms, 24 k-points, spin-polarised): 8.2 min on 16 vCPUs (AMD EPYC).", "PBEsol+U DFPT permittivity and Born charges with their ground state (24 atoms, 96 k-points, 256-point k-mesh for the field's response in a reduced basis, spin-polarised): 13 min on 32 vCPUs (AMD EPYC).", "pydefect, image-charge correction: 2 s on 4 vCPUs (Intel Xeon).", "HSE06 ΔSCF core-level binding energy from a ground state and a core-hole run, with its SCF unconverged (72 atoms, 8 k-points, spin-polarised): 62 min on 32 vCPUs (AMD EPYC).", "Together these used 42 vCPU-hours."]}}